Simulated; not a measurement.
{"formula": "V6PdPt", "space_group": "Pm-3", "property": "magnetic moments under pressure", "method": {"name": "r²SCAN, from cells of slightly less and more volume with the shape and atoms relaxed, at 0 K", "program": "dft", "known_error": "In our tests of r²SCAN on three strongly magnetic metals, the net moment's fall with pressure was within 12% of the measured one in two of them, but three times too small in YFe₂, and in 29 crystals whose d ln m/d ln V was 1 or more, another meta-GGA found no magnetic order in half, and typically differed by a factor of two in the rest."}, "notes": ["The values leave out spin–orbit coupling.", "The remaining notes are on the crystal's structure and ground state.", "r²SCAN can give a metal moments that are too large, or that the real one lacks, and can choose the wrong order."], "structure": {"cell": {"a": 4.796}, "sites": [["V", "6f", 0.2507, 0, 0.5], ["Pd", "1a", 0, 0, 0], ["Pt", "1b", 0.5, 0.5, 0.5]], "relaxed_in": "r²SCAN", "starting_structure": "a calculated one from the Open Quantum Materials Database"}, "values": {"log_moment_slope_with_log_volume": 5.01, "hydrostatic_bulk_modulus_GPa": 198}, "ground_state": {"method": "r²SCAN", "program": "dft", "energy_above_hull_meV_per_atom": 27, "magnetic_order": "antiferromagnetic"}, "notes_on_the_results": {"notes": ["With 2% less and more volume (steps of 0.02 in ln V), and the shape and atoms relaxed, in the same magnetic order, the pressure changes by +4.16 and −3.76 GPa, which is a bulk modulus of 198 GPa.", "The integral of the spin density's size, which is 0.54 μB per atom, changes by −9.95% when squeezed and by +10.09% when stretched, so d ln m/d ln V is 5.01."]}, "run_times": {"this_property": ["r²SCAN relaxation in a fixed cell, 7 runs (8 atoms, 880 k-points, spin-polarised): from 54 s (1 step) to 2.4 min (5 steps) on 16 vCPUs (AMD EPYC), summing to 12 min."]}}